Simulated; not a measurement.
{"formula": "HfTiN2", "space_group": "P4/mmm", "property": "vacancy", "of": {"defect": "Hf vacancy", "charge": 0}, "method": {"name": "r²SCAN supercell, relaxed in a fixed cell", "program": "dft", "known_error": "In 25 pure metals the vacancy's energy was 0.3 eV from the measured one on average and up to 1.1 eV off; no alloy or metallic compound was checked, and of magnetic compounds only two oxides, whose O vacancies were 0.3 and 0.9 eV too high."}, "notes": ["It is in a supercell of 68 atoms that repeats every 9.3 Å.", "In the compound the chemical potential of Hf is at most its element's, and wherever it is lower, the vacancy costs less by as much.", "The values leave out spin–orbit coupling."], "values": {"formation_energy_with_its_atom_put_in_its_element_eV": 2.58, "the_same_with_no_atom_moved_eV": 3.86, "element_as": "hcp Hf (space group P6_3/mmc)", "change_of_net_moment_muB": 0.0}, "structure": {"cell": {"a": 3.116, "c": 4.395}, "sites": [["Hf", "1a", 0, 0, 0], ["Ti", "1d", 0.5, 0.5, 0.5], ["N", "1b", 0, 0, 0.5], ["N", "1c", 0.5, 0.5, 0]], "relaxed_in": "r²SCAN", "starting_structure": "an ordered model of a disordered alloy, made by putting other elements into a structure from the Materials Project or the Crystallography Open Database and relaxing it with the learned potential PET-OMat"}, "ground_state": {"method": "r²SCAN", "program": "dft", "energy_above_hull_meV_per_atom": 46, "magnetic_order": "none"}, "notes_on_the_results": {"notes": ["Relaxing moves the nearest atoms: 6 N by 0.05 Å outwards on average.", "A learned potential (PET-OMat) gave DFT its first guess, and found no other low minimum by pushing the atoms around this vacancy.", "The remaining notes are on the crystal's structure and ground state.", "Another structure of this formula, one from Alexandria in space group I4_1/amd, lies 6 meV per atom below the crystal."]}, "run_times": {"this_property": ["The learned potential PET-OMat, relaxations of a supercell with a vacancy (67 atoms, 1 defect position): 27 s on 16 vCPUs (AMD EPYC).", "r²SCAN relaxation in a fixed cell, 2 runs (3×3×3 k-mesh, 5 steps): 54 s (67 atoms) and 56 s (68 atoms) on 16 vCPUs (AMD EPYC).", "r²SCAN single point, 4 runs (67 atoms): from 37 s (3×3×3 k-mesh) to 3.6 min (210 k-points) on 16 vCPUs (AMD EPYC), summing to 6.6 min.", "r²SCAN single point, 2 runs (4 atoms): 12 s (459 k-points) and 54 s (3,570 k-points) on 4 vCPUs (Intel Xeon).", "Together these used 2.4 vCPU-hours.", "Its runs, timed or not, include those on the perfect crystal, but not any shared ones behind its element's energy."]}}